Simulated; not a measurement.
{"formula": "Hg2Tl6SeS2", "space_group": "C2/m", "property": "relaxed structure and formation energy", "method": {"name": "r²SCAN+rVV10", "program": "our DFT code"}, "notes": ["A learned potential took the relaxation's first steps, and DFT finished it. No distortion of lower symmetry was looked for, except any that an order of spins or orbitals brings, so the crystal may be unstable against one.", "The hull is built from a list of measured and predicted phases of these elements, in the same method. Most of those were relaxed by a learned potential and then loosely by DFT, which in a few left the potential's cell as it was.", "Without spin–orbit coupling, which lowers free atoms of Tl, Pb, Bi and Po, the cohesive energy is too high.", "A label such as Tl1 counts that element's sites, in the structure's order.", "Our list of phases has no other structure of this formula, so none was compared.", "With spin–orbit coupling a gap in r²SCAN+rVV10 is usually too narrow, so it needn't be nearer the real one than the gap without."], "caution": "Some of these results are doubtful; see the notes after them.", "values": {"formation_energy_eV_per_atom": -0.285, "energy_above_hull_meV_per_atom": 59, "cohesive_energy_eV_per_atom": 2.51, "band_gap_eV": 0.13, "gap_is_direct": false, "least_direct_gap_eV": 0.48, "density_g_per_cm3": 8.69, "volume_Å3_per_atom": 30.77, "magnetic_order": "none", "formation_energy_with_spin_orbit_eV_per_atom": -0.223, "band_gap_with_spin_orbit_eV": 0.0, "states_at_fermi_level_with_spin_orbit_per_eV_per_atom": 0.007, "dimensions_of_bonding": 3, "is_polar": false, "nearest_neighbours_Å": {"Tl–S": 2.89, "Tl–Se": 3.01, "Hg–Tl": 3.18}, "neighbours": {"Hg": "6 Tl (2 at 3.18 and 4 at 3.20 Å) [octahedron, angles 85 to 102°]", "Tl1": "2 S at 3.01 Å, 1 Se at 3.11 Å, 2 Hg at 3.18 Å and 1 Tl at 3.65 Å", "Tl2": "2 S at 2.89 and 2.90 Å, 1 Se at 3.01 Å and 2 Hg at 3.20 Å [TlS₂Se, with angles of 88, 90 and 97°]", "Se": "6 Tl (4 at 3.01 and 2 at 3.11 Å) [SeTl₆ octahedron, angles 83 to 97°]", "S": "6 Tl (2 at 2.89, 2 at 2.90 and 2 at 3.01 Å) [STl₆ octahedron, angles 75 to 97°]"}, "lowest_mixture_of_other_formulas": [{"formula": "Tl2S", "space_group": "P3", "share_of_atoms": 0.545, "formation_energy_eV_per_atom": -0.418, "structure_is_from": "the Materials Project"}, {"formula": "Tl2Se", "space_group": "P3", "share_of_atoms": 0.273, "formation_energy_eV_per_atom": -0.424, "structure_is_by_analogy": true}, {"formula": "Hg", "share_of_atoms": 0.182}], "energy_above_that_mixture_meV_per_atom": 59}, "structure": {"cell": {"a": 7.422, "b": 12.981, "c": 7.456, "beta": 109.53}, "sites": [["Hg", "4g", 0, 0.1548, 0], ["Tl", "4i", 0.292, 0, 0.2827], ["Tl", "8j", 0.2611, 0.1638, 0.7348], ["Se", "2c", 0, 0, 0.5], ["S", "4h", 0, 0.3155, 0.5]], "relaxed_in": "r²SCAN+rVV10", "before_relaxation": {"source": "a calculated one from the Alexandria database", "space_group": "C2/m", "cell": {"a": 7.505, "b": 12.997, "c": 8.474, "beta": 106.77}, "sites": [["Hg", "4g", 0, 0.1548, 0], ["Tl", "4i", 0.2846, 0, 0.3022], ["Tl", "8j", 0.2414, 0.1707, 0.7055], ["Se", "2c", 0, 0, 0.5], ["S", "4h", 0, 0.326, 0.5]]}}, "notes_on_the_results": {"notes": ["The values with spin–orbit coupling rest on a further run, with no atom moved. All the others leave it out. In our tests on six compounds, our DFT code and VASP differed by 0.01 eV per atom on average in the coupling's effect on the formation energy. The states at the Fermi level that it has with the coupling are averaged over about 0.1 eV, and the mesh of k-points doesn't resolve so few.", "With a gap as narrow as this crystal's, r²SCAN+rVV10 can put the wrong valley lowest, as it does in Ge.", "Through its 1 Se and 2 S, each Tl shares edges with 3 Tl, and corners with 9 Tl (Tl–S/Se–Tl 85 to 180°). That count leaves out Hg.", "The formation energy is relative to solid Hg, hcp Tl, trigonal Se and orthorhombic S₈.", "No moments survive from a start with parallel spins.", "The band gap is indirect, from a point near k = (0.12, 0, −0.33) to the zone-boundary point k = (0, 1, 0.5). The least direct gap lies at the zone-boundary point k = (0.5, 0.5, 0). Here k is in the reciprocal axes of the conventional cell.", "With spin–orbit coupling any gap is at most 0.03 eV.", "In r²SCAN+rVV10, a gap as narrow as this crystal's is often half the real one, or less."], "on_the_method": {"known_error": "On compounds with a large volume per atom in our tests, it missed measured formation enthalpies by 0.06 eV per atom and volumes by 1.7% on average. Its competing phases and elements may have used any of our builds. Put on one zero, their energies agreed within 0.13 meV per atom in nine of ten, but about one magnetic run in fifty ended in another state."}}, "run_times": {"relaxation_and_ground_state": ["The learned potential PET-MAD, first guess at the structure, which DFT may not use (11 atoms): 17 s on 4 vCPUs (Intel Xeon).", "Our DFT code, r²SCAN+rVV10 single point, 4 runs (11 atoms): from 11 s (36 k-points, light settings) to 17 s (36 k-points, spin-polarised, light settings) on 4 vCPUs (Intel Xeon), summing to 55 s.", "Our DFT code, r²SCAN+rVV10 single point, 2 runs (11 atoms): 22 s (5×5×5 k-mesh) and 25 s (192 k-points) on 16 vCPUs (Intel Xeon).", "Our DFT code, r²SCAN+rVV10 relaxation, 2 runs (11 atoms): 10 s (60 k-points, 9 steps) and 13 s (4×4×4 k-mesh, 7 steps) on 16 vCPUs.", "Our DFT code, r²SCAN+rVV10 single point with band energies, 3 runs (11 atoms, 80 k-points): from 7 s (bands at 60 k-points) to 16 s (bands at 131 k-points) on 16 vCPUs, summing to 32 s.", "Our DFT code, r²SCAN+rVV10+SOC single point with band energies (11 atoms, 36 k-points, bands at 11 k-points): 15 s on 16 vCPUs (Intel Xeon).", "Our DFT code, r²SCAN+rVV10+SOC single point with density of states (11 atoms, 4×4×4 k-mesh, 8×8×8 k-mesh for the density of states): 3.0 min on 16 vCPUs (AMD EPYC).", "Together these used 85 vCPU-minutes."]}}